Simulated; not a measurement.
{"formula": "FeNiRh6", "space_group": "P4/mmm", "property": "plasma frequency and Fermi velocity", "method": {"name": "r²SCAN", "program": "The DFT code and BoltzTraP2 26.3.1", "known_error": "In our tests on 28 metals, its plasma frequencies missed the measured ones by 13% in the median and were mostly too high, most of all in the magnets Fe and FeSn, at 1.7 and 2.6 times the measured."}, "notes": ["BoltzTraP2 interpolated the bands from 2916 irreducible k-points. The sums over the Fermi surface are at 300 K, without spin–orbit coupling. The plasma frequency is Drude's, unscreened. All electrons are taken to have one mean free path λ, which isn't calculated. Correlations that make electrons heavier are left out.", "These are the figures of the magnetic order that is given, and can change much with that order.", "The remaining notes are on the crystal's structure and ground state.", "r²SCAN puts the magnetic metals Cr, Fe and Co too low in energy beside many of their compounds, so one that has been made can seem unstable, most of all where that element is among its competing phases.", "r²SCAN can give a metal moments that are too large, or that the real one lacks, and can choose the wrong order."], "structure": {"cell": {"a": 3.764, "c": 7.526}, "sites": [["Fe", "1a", 0, 0, 0], ["Ni", "1b", 0, 0, 0.5], ["Rh", "1c", 0.5, 0.5, 0], ["Rh", "1d", 0.5, 0.5, 0.5], ["Rh", "4i", 0, 0.5, 0.2526]], "relaxed_in": "r²SCAN", "starting_structure": "a calculated one from the Alexandria database"}, "values": {"plasma_frequency_eV": 6.07, "rms_fermi_velocity_1e5_m_per_s": 4.36, "resistivity_times_mean_free_path_1e-16_ohm_m2": 6.49, "lowest_plasma_frequency_eV": 5.82, "highest_plasma_frequency_eV": 6.19, "resistivity_times_mean_free_path_along_best_axis_1e-16_ohm_m2": 6.34, "resistivity_times_mean_free_path_along_worst_axis_1e-16_ohm_m2": 6.83, "spin_polarisation_of_current_percent": 16}, "ground_state": {"method": "r²SCAN", "program": "dft", "energy_above_hull_meV_per_atom": 35, "magnetic_order": "ferromagnetic"}, "notes_on_the_results": {"notes": ["The plasma frequency is 6.19 eV in the ab plane and 5.82 along c, with a root mean square of 6.07.", "The resistivity times λ is 6.34 × 10⁻¹⁶ Ω m² in the ab plane and 6.83 along c, with a harmonic mean of 6.49.", "The mean plasma frequency is 4.62 eV for the majority spin and 3.94 eV for the minority spin, which add in squares. In these sums the two spins have 0.35 and 0.64 states per eV and atom, with root-mean-square velocities of 5.56 and 3.53 × 10⁵ m/s. With one relaxation time, the current's spin polarisation is 16%, in favour of the majority spin."]}, "run_times": {"this_property": ["r²SCAN single point with band energies, 17 runs (8 atoms, 800 k-points, spin-polarised): from 14 s (bands at 75 k-points) to 39 s (bands at 320 k-points) on 16 vCPUs, summing to 6.0 min.", "BoltzTraP2, band interpolation and Boltzmann transport, 5 runs (8 atoms): from 13 s (21 bands, 75 irreducible k-points) to 2.0 min (25 bands, 2,916 irreducible k-points) on 4 vCPUs (AMD EPYC), summing to 3.3 min.", "Together these used 1.8 vCPU-hours."]}}